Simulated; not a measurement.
{"formula": "La8As3NSe4", "space_group": "R-3m", "property": "plasma frequency and Fermi velocity", "method": {"name": "r²SCAN+rVV10", "program": "The DFT code and BoltzTraP2 26.3.1", "known_error": "In our tests on 28 metals, its plasma frequencies missed the measured ones by 13% in the median and were mostly too high, most of all in the magnets Fe and FeSn, at 1.7 and 2.6 times the measured."}, "notes": ["BoltzTraP2 interpolated the bands from 1024 irreducible k-points. The sums over the Fermi surface are at 300 K, without spin–orbit coupling. The plasma frequency is Drude's, unscreened. All electrons are taken to have one mean free path λ, which isn't calculated. Correlations that make electrons heavier are left out."], "structure": {"cell": {"a": 8.486, "c": 21.089}, "sites": [["La", "6c", 0, 0, 0.2476], ["La", "18h", 0.1557, 0.8443, 0.5753], ["As", "9d", 0.5, 0, 0.5], ["N", "3b", 0, 0, 0.5], ["Se", "3a", 0, 0, 0], ["Se", "9e", 0.5, 0, 0]], "relaxed_in": "r²SCAN+rVV10", "starting_structure": "a calculated one from the Alexandria database"}, "values": {"plasma_frequency_eV": 3.07, "rms_fermi_velocity_1e5_m_per_s": 5.46, "resistivity_times_mean_free_path_1e-16_ohm_m2": 29.8, "lowest_plasma_frequency_eV": 2.91, "highest_plasma_frequency_eV": 3.15, "resistivity_times_mean_free_path_along_best_axis_1e-16_ohm_m2": 28.5, "resistivity_times_mean_free_path_along_worst_axis_1e-16_ohm_m2": 32.7}, "ground_state": {"method": "r²SCAN+rVV10", "program": "dft", "energy_above_hull_meV_per_atom": 60, "magnetic_order": "none"}, "notes_on_the_results": {"notes": ["The plasma frequency is 3.15 eV in the ab plane and 2.91 along c, with a root mean square of 3.07. On their own k-mesh, these sums have 0.33 states per eV and atom at the Fermi level.", "The resistivity times λ is 28.5 × 10⁻¹⁶ Ω m² in the ab plane and 32.7 along c, with a harmonic mean of 29.8."]}, "run_times": {"this_property": ["r²SCAN+rVV10 single point with band energies, 9 runs (16 atoms, 5×5×5 k-mesh): from 17 s (bands at 32 k-points) to 2.5 min (bands at 1,024 k-points) on 16 vCPUs, summing to 8.7 min.", "BoltzTraP2, band interpolation and Boltzmann transport, 5 runs (16 atoms, 5 bands): from 2 s (146 irreducible k-points) to 8 s (1,024 irreducible k-points) on 4 vCPUs (Intel Xeon), summing to 19 s.", "Together these used 2.3 vCPU-hours."]}}